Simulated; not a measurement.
{"formula": "C26H18Br2N2Ni", "space_group": "P-1", "property": "refractive index and optical absorption", "method": {"name": "r²SCAN+rVV10 by independent particles, moved to HSE06's gap, without excitons, local fields, phonons or spin–orbit coupling", "program": "dft", "known_error": "In our tests on three crystals of molecules or rare-gas atoms the refractive index was 6 to 9% too high, partly because their relaxed cells are denser than the measured ones."}, "notes": ["The onsets rest on HSE06's gap, which is too narrow in such crystals, and leave out excitons, which lower a real edge and so take back much of that error, or reverse it. In our two tests, that gap lay 0.3 and 0.4 eV above the measured edge of absorption.", "Coordinates of k are in the reciprocal axes of the conventional cell.", "The remaining notes are on the crystal's structure and ground state.", "In a crystal of molecules, the gap in r²SCAN+rVV10 was typically 35 to 45% narrower than by G₀W₀ in our tests."], "structure": {"cell": {"a": 8.416, "b": 8.728, "c": 9.369, "alpha": 66.41, "beta": 71.68, "gamma": 59.61}, "sites": [["N", "2i", 0.1699, 0.143, 0.6768], ["H", "2i", 0.0572, 0.8865, 0.6438], ["H", "2i", 0.0991, 0.7105, 0.9222], ["H", "2i", 0.1588, 0.7194, 0.4472], ["H", "2i", 0.2472, 0.3663, 1.0034], ["H", "2i", 0.266, 0.0034, 0.4499], ["H", "2i", 0.3472, 0.1998, 0.8109], ["H", "2i", 0.4326, 0.5173, 0.3194], ["H", "2i", 0.425, 0.1073, 0.1834], ["H", "2i", 0.4909, 0.6364, 0.8798], ["Ni", "1a", 0, 0, 0], ["C", "2i", 0.1017, 0.0878, 0.8027], ["C", "2i", 0.123, 0.7357, 0.6792], ["C", "2i", 0.146, 0.6371, 0.8358], ["C", "2i", 0.1786, 0.6422, 0.5692], ["C", "2i", 0.2281, 0.4442, 0.8817], ["C", "2i", 0.2558, 0.4478, 0.6153], ["C", "2i", 0.2597, 0.2042, 0.5313], ["C", "2i", 0.2827, 0.3502, 0.7726], ["C", "2i", 0.3042, 0.3514, 0.4989], ["C", "2i", 0.3017, 0.117, 0.419], ["C", "2i", 0.3937, 0.4064, 0.3478], ["C", "2i", 0.3907, 0.1752, 0.2709], ["C", "2i", 0.4368, 0.32, 0.2356], ["Br", "2i", 0.2657, 0.9093, 0.0955]], "relaxed_in": "r²SCAN+rVV10", "starting_structure": "a measured one from the Crystallography Open Database"}, "values": {"refractive_index_at_long_wavelengths": 1.85, "electronic_permittivity": 3.44, "refractive_index_at_589_nm": 1.91, "refractive_index_at_589_nm_by_polarisation": {"at 36° from a": 1.73, "at 7° from b": 1.91, "nearly perpendicular to the ab plane": 2.08}, "birefringence_at_long_wavelengths": 0.318, "birefringence_at_589_nm": 0.346, "abbe_number": 20, "onset_of_direct_absorption_at_1_per_μm_eV": 3.85, "onset_above_band_gap_eV": 0.33, "onset_of_direct_absorption_at_10_per_μm_eV": 4.38, "direct_absorption_at_589_nm_per_μm": 0, "efficiency_of_an_ideal_solar_cell_0.5_μm_thick_by_direct_absorption_percent": 0.3}, "ground_state": {"method": "r²SCAN+rVV10", "program": "dft", "energy_above_hull_meV_per_atom": 247, "magnetic_order": "none"}, "notes_on_the_results": {"notes": ["Every transition is moved up by 1.42 eV, which makes the least direct gap 3.53 eV, as in HSE06. That is also its band gap, to within 0.02 eV.", "The transition across r²SCAN+rVV10's least direct gap, at the zone-boundary point k = (0, 0, 0.5), is forbidden or nearly so: its Kane energy 2|p|²/m is under 0.01 eV. The first transition at that point whose mean Kane energy is 1 eV or more lies 1.36 eV higher.", "Direct absorption that is under 1 per μm, but can still matter in a thick piece, begins at the least direct gap of 3.53 eV.", "Some polarisation reaches 1 per μm at 3.77 eV, and at 4.53 eV all of them do, a spread of 0.76 eV. The first polarisation lies at 36° from a and the last at 35° from b, 75° apart.", "Up to 11 eV, the mean ε₂, smoothed by 0.1 eV, has peaks of 8.1 at 5.8 eV, 2.8 at 7.4 eV, 1.5 at 8.9 eV and 1.6 at 9.7 eV."]}, "run_times": {"this_property": ["HSE06 single point with band energies (49 atoms, 3×3×3 k-mesh, bands at 8 k-points): 28 s on 32 vCPUs (AMD EPYC).", "r²SCAN+rVV10 single point with independent-particle optics (49 atoms, 48 k-points, 213 bands, k·p interpolation between the k-points): 68 s on 16 vCPUs (AMD EPYC).", "r²SCAN+rVV10 single point with independent-particle optics (49 atoms, 48 k-points, 1 k-point for the optics, 70 empty bands): 36 s on 16 vCPUs (AMD EPYC).", "Together these used 43 vCPU-minutes."]}}